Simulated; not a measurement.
{"formula": "Zn2NF", "space_group": "Pna2_1", "property": "second-order optical susceptibility", "method": {"name": "r²SCAN perturbation theory to third order, for the electrons at low frequency with the ions held", "program": "The DFT code, with our own scripts for the figures over directions", "known_error": "In our tests on 17 crystals with gaps over 1.5 eV in r²SCAN, a main entry was typically 15% from the one measured with infrared light and at worst 3 times it, in NaNO₂, and small entries were far rougher."}, "notes": ["The response has local fields but no excitons, and keeps r²SCAN's own gap, which is about 2.0 eV on its k-mesh, though a mesh can miss the band edges.", "d is half of χ⁽²⁾, in Voigt's notation with x, y and z along a, b and c. Symmetry, and Kleinman's at low frequency, gives the entries that aren't listed, and all change sign in the inverted crystal.", "A powder's d is Kurtz and Perry's root mean square over orientations, which ignores phase matching. The largest d is a size, without its sign.", "Miller's ratio is the powder's d over the cube of the mean linear susceptibility.", "The remaining notes are on the crystal's structure and ground state.", "The gap in r²SCAN is typically 20 to 30% too narrow, by our tests."], "caution": "The crystal's structure or ground state is in some doubt; see the notes after the results.", "values": {"powder_d_pm_per_V": 0.95, "largest_d_with_pump_and_harmonic_polarised_alike_pm_per_V": 1.56, "light_polarised_for_that_d": "along c", "d_pm_per_V": {"d33": -1.56, "d31": 1.31, "d32": 0.07}, "refractive_indices_for_light_polarised": {"along a": 1.85, "along b": 1.807, "along c": 1.86}, "miller_ratio_pm_per_V": 0.07}, "structure": {"cell": {"a": 5.866, "b": 7.356, "c": 6.004}, "sites": [["Zn", "4a", 0.0285, 0.0037, 0], ["Zn", "4a", 0.0877, 0.6522, 0.2461], ["N", "4a", 0.0846, 0.1242, 0.7369], ["F", "4a", 0.0782, 0.5373, 0.5702]], "relaxed_in": "r²SCAN", "starting_structure": "a guess, made by putting other elements into another crystal's structure, and relaxing or resizing it with learned potentials"}, "ground_state": {"method": "r²SCAN", "program": "dft", "energy_above_hull_meV_per_atom": 8, "magnetic_order": "none"}, "notes_on_the_results": {"notes": ["The remaining notes are on the crystal's structure and ground state.", "The crystal lies 8 meV per atom above another structure of this formula, one from our own calculations in space group Pbam."]}, "run_times": {"this_property": ["r²SCAN DFPT Raman tensors and χ⁽²⁾ with their ground state (16 atoms, 48 k-points, 210-point k-mesh for the density and further k-points of its own for the field's response): 96 s on 16 vCPUs (AMD EPYC)."]}}